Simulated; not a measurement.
{"formula": "HfS2", "space_group": "Fd-3m", "property": "point defect", "of": {"defect": "Ta on Hf's site"}, "method": {"name": "r²SCAN supercell at one k-point, searched from several starting structures in PBEsol, corrected for its size, and set against HSE06's band edges", "program": "VASP 6.6.1, with our DFT code for the band edges and the permittivity, and pydefect 0.10.1 for the correction"}, "notes": ["Spin–orbit coupling is left out, though it is strong in the 5d shell of Ta, so any level or spin that involves that shell is less sure."], "caution": "Some of these results are doubtful; see the notes after them.", "values": {"host_band_gap_eV": 1.43, "stable_charges": [1, 0], "further_charges_may_be_stable": true, "transition_levels": [{"charges": "+1/0", "above_valence_band_eV": null, "below_conduction_band_eV": null}], "formation_energy_with_fermi_level_at_valence_band_top_eV": {"+1": -0.89, "0": null, "-1": 2.26, "-2": 4.38}, "formation_energy_with_fermi_level_in_mid_gap_eV": -0.17, "growth_for_these_energies": {"favours_the_defect": "most", "chemical_potentials_from_elements_at_0_K_eV": {"Ta": -2.3, "Hf": -4.09}, "in_equilibrium_with": ["solid TaS₂ from the Materials Project"]}, "unpaired_electrons": {"+1": 0, "0": 1}}, "structure": {"origin_choice": 2, "cell": {"a": 10.359}, "sites": [["Hf", "16c", 0, 0, 0], ["S", "32e", 0.246, 0.246, 0.246]], "relaxed_in": "r²SCAN", "starting_structure": "a calculated one from the Alexandria database"}, "ground_state": {"method": "r²SCAN", "program": "our DFT code", "energy_above_hull_meV_per_atom": 9, "magnetic_order": "none"}, "notes_on_the_results": {"notes": ["Charges from +1 to −3 were calculated, in a supercell of 48 atoms whose images lie 10.4 Å apart. There, at one mean-value k-point, away from Γ, VASP relaxed 15 defect structures with PBEsol, and then, with r²SCAN, the best at each charge that the defect held. A relaxation stops, often at its first step in the second functional, once it is predicted to gain under 4 meV more in the first or 8 meV in the second, and that gain is counted. One that runs out of steps may have up to 50 meV left. The size correction (after Kumagai and Oba) uses a static permittivity of 34.", "Aligned by the mean electrostatic potential, HSE06's valence-band top lies 0.30 eV below r²SCAN's, and its conduction-band bottom 0.16 eV above r²SCAN's, whose gap is 0.98 eV with the supercell's settings. These values leave out spin–orbit coupling, which narrows the ground state's gap by 0.05 eV. Unless it is said below, a deep level stays put while those edges move, so its depth changes by that edge's shift.", "It isn't known whether the defect can turn negative.", "At a charge of +1, it has 6 S at 2.44 to 2.49 Å, where Hf had 6 S at 2.55 Å. At a charge of 0 the defect has the localised electron. 47% of its orbital is on one Ta, with 14% in all on two Hf nearby. The Ta's 6 bonds to S, of 2.44 to 2.49 Å, change by between −0.01 and +0.06 Å.", "Where Ta has a partly filled d or f shell, its levels are less sure, since r²SCAN misplaces such a shell. At a charge of −1 the extra electrons spread widely from each of the search's usual starting structures that settled in PBEsol, whose conduction band lies too low. So two distorted starting structures were relaxed again at a k-point where that band lies 0.43 eV higher. None gave a settled structure with those electrons localised in the gap. A DX centre isn't ruled out.", "These further numbers aren't settled. The distortion that traps the electron costs 0.44 eV, so that its light would peak at 0.97 eV.", "At a charge of 0 the electron is loosely trapped. In our tests such ones came out up to 1.1 eV deeper than in HSE06, so that charge's energy and levels aren't settled.", "These numbers aren't settled, and are only for information. With the Fermi level at the valence-band top, the formation energy came out at 0.52 eV at a charge of 0. A localised carrier's energy is from an orbital of the distorted cell without it, and moves with its band edge from r²SCAN to HSE06. Counted from the valence-band top, the runs put the level (+1/0) at 1.40 eV.", "With the Fermi level at the valence-band top, the formation energy is 6.30 eV at a charge of −3. By these runs that charge is never stable, and in a larger cell the defect may not keep it.", "With the Fermi level less than 0.89 eV above the valence-band top its energy is below zero, so it would form until it had pushed the Fermi level back.", "At a charge of −1 and −2, where it isn't stable, the last carriers may be the band's own, which only so small a cell holds near the defect. Only the nearest neighbours are listed, so longer bonds may be left out.", "The remaining notes are on the crystal's structure and ground state.", "The crystal lies 9 meV per atom above another structure of this formula, one from the Materials Project in space group P-3m1.", "At its size, the gap in r²SCAN is typically 20 to 40% too narrow, by our tests, and can be under half the real one."], "on_the_method": {"known_error": "Twenty donors' levels were 0.15 eV from measured ones on average, but the seven deeper than 0.1 eV were 0.4 off and the worst 1.4; formation energies were 0.5 eV off for Schottky and Frenkel pairs, nearly all in halides, and a like calculation of neutral oxygen vacancies was 0.8 eV off."}}, "run_times": {"this_property": ["Our DFT code, HSE06 single point (12 atoms, 4×4×4 k-mesh): 33 s on 16 vCPUs (AMD EPYC).", "Our DFT code, r²SCAN single point with band energies (12 atoms, 4×4×4 k-mesh, bands at 4 k-points): 11 s on 4 vCPUs (AMD EPYC).", "Our DFT code, r²SCAN DFPT Γ-point phonons, permittivity and Born charges with their ground state (12 atoms, 5×5×5 k-mesh, further k-points of its own for the field's response): 56 s on 16 vCPUs (AMD EPYC).", "pydefect, finite-size charge corrections, 25 runs: 2 to 3 s each on 4 vCPUs (AMD EPYC), summing to 63 s.", "Its runs, timed or not, include those on the perfect crystal, and any on an element, but not those behind its hull of competing phases."]}}